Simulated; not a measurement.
{"formula": "CaSn2N2", "space_group": "R-3m", "property": "electric field gradients and quadrupole couplings", "method": {"name": "r²SCAN+rVV10", "program": "dft", "known_error": "In our tests on 74 crystals, 83 quadrupole couplings of various elements lay typically 10% from the measured ones, and within 25% four times in five, though small ones can be far off."}, "notes": ["The gradients are for atoms at rest. Vzz is the tensor's principal value of largest size. A coupling is the size of eQVzz/h, for the isotope's tabulated quadrupole moment Q (Stone, IAEA, INDC(NDS)-0833, 2021).", "Spin–orbit coupling is left out, which can move the gradients at and beside Sn. In our tests it moved some heavy elements' by next to nothing, and Bi's in Bi₂Se₃ by over half.", "The remaining notes are on the crystal's structure and ground state.", "The gap in r²SCAN+rVV10 is typically 20 to 30% too narrow, by our tests."], "values": {"sites": {"Ca": {"Vzz_1e21_V_per_m2": -1.08, "asymmetry": 0.0, "isotope": "43Ca", "quadrupole_coupling_size_MHz": 1.06, "highest_NQR_line_MHz": 0.228}, "Sn": {"Vzz_1e21_V_per_m2": -19.9, "asymmetry": 0.0}, "N": {"Vzz_1e21_V_per_m2": -1.74, "asymmetry": 0.0, "Vzz_axis": "along c", "isotope": "14N", "quadrupole_coupling_size_MHz": 0.858, "highest_NQR_line_MHz": 0.643}}}, "structure": {"cell": {"a": 3.344, "c": 28.279}, "sites": [["Ca", "3a", 0, 0, 0], ["Sn", "6c", 0, 0, 0.2356], ["N", "6c", 0, 0, 0.3873]], "relaxed_in": "r²SCAN+rVV10", "starting_structure": "a calculated one from the Alexandria database"}, "ground_state": {"method": "r²SCAN+rVV10", "program": "dft", "energy_above_hull_meV_per_atom": 98, "magnetic_order": "none"}, "notes_on_the_results": {"notes": ["By Löwdin's projections, N's p orbital along the axis of Vzz holds 1.46 electrons, and the two across it 1.39 each on average. These counts move charge from anions to cations, so they compare only between sites with like neighbours, and to about 0.03 electron. In our tests an imbalance of under 0.2 electron followed the gradient poorly."]}, "run_times": {"this_property": ["r²SCAN+rVV10 single point with electric field gradients (5 atoms, 432 k-points): 7 s on 4 vCPUs (AMD EPYC).", "r²SCAN+rVV10 single point (5 atoms, 432 k-points): 6 s on 4 vCPUs (AMD EPYC).", "Together these used 52 vCPU-seconds."]}}